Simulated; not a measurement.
{"formula": "FeIr2", "space_group": "Cmcm", "property": "orbital make-up of the electronic states", "method": {"name": "r²SCAN, with Löwdin's projections of the states", "program": "our DFT code", "known_error": "In our tests on 61 crystals, our DFT code and VASP agreed within 0.05 eV on a centre and 1 point on a share nine times in ten, but another choice of orbitals often changes a share by 10 to 60% of itself, and typically moves a centre by 0.1 eV, or by 0.3 for an early metal's d and 0.7 for a metal's p."}, "notes": ["Our DFT code projects the states on free atoms' orbitals, made orthogonal by Löwdin's method, and our own script averages over energy, so counts and shares are approximate.", "A shell's centre is the mean energy of the middle 80% of its filled states, over all its element's atoms, and its marks are the means around their 10% and 90% points. Its count includes its share of the bonds, so a formally empty shell has one too.", "Energies are from the Fermi level, and states are counted down to −12 eV. A shell may have gaps between its marks, so its centre is a mean and needn't be a level. Weight in a distant band can pull a mark far out, and the centre too.", "Densities of states are of both spins, and are converged to about 5%, except beside narrow peaks and in dips. Those at the Fermi level are averaged over about 0.1 eV, so beside a steep edge they take in its tail.", "The rest of the states lies in shells that aren't named, such as most elements' outer s, or in no orbital, as between the atoms. Most metals' empty p shells aren't projected on, so their neighbours' counts and shares take in part of that weight.", "These states are calculated without spin–orbit coupling, which would split Ir 5d.", "The remaining notes are on the crystal's structure and ground state.", "r²SCAN puts the magnetic metals Cr, Fe and Co too low in energy beside many of their compounds, so one that has been made can seem unstable, most of all where that element is among its competing phases.", "A non-collinear magnetic order, of which none was calculated, may be lower.", "r²SCAN can give a metal moments that are too large, or that the real one lacks, and can choose the wrong order."], "caution": "The crystal's structure or ground state is in some doubt; see the notes after the results.", "values": {"filled_shells": {"Fe 3d": {"electrons_per_atom": 6.6, "centre_eV": -3.27, "lower_mark_eV": -5.7, "upper_mark_eV": -0.8}, "Ir 5d": {"electrons_per_atom": 7.9, "centre_eV": -3.79, "lower_mark_eV": -6.5, "upper_mark_eV": -0.9}}, "states_at_the_fermi_level_per_eV_per_atom": 0.86, "mean_states_per_eV_per_atom_in_ranges_from_the_fermi_level": {"−1.5 to 0 eV": 0.99, "−0.3 to 0 eV": 0.84, "0 to 0.3 eV": 0.85, "0 to 1.5 eV": 0.98}, "shares_at_the_fermi_level_percent": {"Ir 5d": 67, "Fe 3d": 23, "the rest": 10}, "states_at_the_fermi_level_per_eV_per_atom_of_its_element": {"Fe 3d": 0.6, "Ir 5d": 0.86}}, "structure": {"cell": {"a": 2.724, "b": 13.809, "c": 4.331}, "sites": [["Fe", "4c", 0, 0.1082, 0.25], ["Ir", "4c", 0, 0.4422, 0.25], ["Ir", "4c", 0, 0.7738, 0.25]], "relaxed_in": "r²SCAN", "starting_structure": "a calculated one from the Alexandria database"}, "ground_state": {"method": "r²SCAN", "program": "our DFT code", "energy_above_hull_meV_per_atom": 96, "magnetic_order": "antiferromagnetic"}, "notes_on_the_results": {"notes": ["Within 1.5 eV of the Fermi level the density of states, per eV and atom and averaged over about 0.1 eV, is highest (1.57) at the upper end of that range. Within 1.5 eV of the Fermi level it is lowest (0.81) at −0.20 eV.", "The remaining notes are on the crystal's structure and ground state.", "Another structure of this formula, one from Alexandria in space group C2/m, lies 46 meV per atom below the crystal.", "In its magnetic order, a distortion strains the crystal by up to 0.2% and shifts atoms by up to 0.02 Å, which is averaged out in the structure that is given."]}, "run_times": {"this_property": ["Our DFT code, r²SCAN single point with density of states (12 atoms, 13×13×13 k-mesh, 24×24×24 k-mesh for the density of states, spin-polarised): 6.0 min on 16 vCPUs (AMD EPYC)."]}}